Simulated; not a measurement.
{"formula": "Mo2N", "space_group": "I4_1/amd", "property": "the elastic constants, and the bulk, shear and Young's moduli", "method": {"name": "small strains, starting from the crystal as relaxed in MS2", "program": "VASP 6.6.1", "run_in": "MS2", "as_run": ["VASP strained the relaxed crystal, in MS2."], "in_general": "The cell is strained slightly along each independent direction, its atoms are relaxed, and the elastic constants are read from the stresses, in the ground state's own method and magnetic order. The moduli are Hill's means for a dense polycrystal at 0 K. They say how a perfect crystal gives at first, and nothing of when it yields or breaks. Our DFT code, VASP or ABINIT gives the forces and stresses, and our own scripts fit the constants to them. Outside our DFT code they also relax the atoms, and they correct VASP's stress for its cutoff."}, "notes": ["VASP strained the relaxed crystal, in MS2."], "caution": "Some of these results are doubtful; see the notes after them.", "structure": {"origin_choice": 2, "cell": {"a": 4.235, "c": 7.929}, "sites": [["Mo", "8e", 0, 0.25, 0.1384], ["N", "4a", 0, 0.75, 0.125]], "relaxed_in": "MS2", "starting_structure": "a measured one from the Crystallography Open Database"}, "values": {"bulk_modulus_in_GPa": 325, "shear_modulus_in_GPa": 94, "Young's_modulus_in_GPa": 257}, "notes_on_the_results": {"notes": ["Elastic constants in GPa (atoms relaxed under strains of about 2%, x along a and y in the plane of a and b): C₁₁ = 599, C₁₂ = 153, C₁₃ = 250, C₃₃ = 431, C₄₄ = 42.1, C₆₆ = 161.", "A polycrystal, by Hill's mean: bulk modulus 325 GPa, shear modulus 93.8 GPa, Young's modulus 257 GPa, Poisson's ratio 0.37. The crystal is so anisotropic that the mean is only a rough guide, since Reuss's and Voigt's bounds put the shear modulus between 73.5 and 114 GPa.", "The constants are rough, as the different strains' results disagree by up to 39 GPa.", "A strain moves atoms by up to 0.06 Å, so a constant may depend on the strain's size."], "on_the_method": {"caveats": ["The constants are rough, as the different strains' results disagree by up to 39 GPa."]}}, "run_times": {"this_calculation": ["The learned potential PET-OMat, finite-difference Hessian to precondition DFT's relaxation, 5 runs (6 atoms): 7 to 9 s each on 4 vCPUs (AMD EPYC), summing to 41 s.", "VASP, MS2 relaxation in a fixed cell for the elastic constants, 3 runs (6 atoms, 16×16×16 k-mesh): from 12 min (3 steps) to 47 min (9 steps) on 32 vCPUs, summing to 1.7 h.", "VASP, MS2 relaxation in a fixed cell for the elastic constants, 2 runs (6 atoms, 16×16×16 k-mesh, 3 steps): 7.0 to 16 min each on 16 vCPUs (AMD EPYC).", "VASP, MS2 single point for the elastic constants (6 atoms, 16×16×16 k-mesh): 2.8 min on 16 vCPUs (AMD EPYC).", "Together these used 60 vCPU-hours."]}}